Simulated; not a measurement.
{"property": "binding energies and charge levels of a defect pair", "host": "θ-Al₂O₃", "formula": "Al2O3", "space_group": "C2/m", "defect": "Mg on a site of Al next to a vacancy of O", "symbol": "Mg_Al–v_O", "method": "The defects' values and the gaps are calculated by DFT, and not measured. The main ones are the hybrid HSE06's, with PBE0's and r²SCAN's beside them where those were obtained. The program is the DFT code, a plane-wave PAW code, at 420 eV, with one mean-value k-point in each supercell. In every functional the cell is held at r²SCAN's lattice, and the host's sites and the distances between them are r²SCAN's. At each charge r²SCAN relaxed many starts in the small cell (sites, bonds made or broken, spins and random moves), and the best of those in the main cell. HSE06 then relaxed the best few at the charges that might be stable, with further starts where a carrier might settle on one atom. PBE0, whose gap is wider, relaxed HSE06's lowest states again. Charged cells have Kumagai and Oba's correction (Phys. Rev. B 89, 195205), by our own code, with the static permittivity. Band edges are the perfect crystal's in the same functional, a hybrid's from a coarse mesh plus r²SCAN's change to a fine one, and they aren't shifted to the measured gap. As a check of the size, r²SCAN's lowest structures were relaxed again in the large cell. There is no spin–orbit coupling, dispersion term or vibrational energy. Each run's spin is collinear and fixed. Open shells with no net spin were tried only on dangling bonds in a covalent crystal, or where some moments had turned over by themselves. Holes on separate anions were mostly tried only with parallel spins, so their net spin is undecided.", "known_error": "Against 60 measured levels of pairs, most of them in Si and none a deep one in an oxide, this method's HSE06 missed by 0.09 eV on average and by at most 0.42, so close levels or spins may be in the wrong order, and 14 of the 60 came out metastable or at or beyond a band's edge. Against 18 measured binding energies HSE06 missed by 0.21 eV on average and by at most 0.74, nearly always binding too strongly. Other functionals' values weren't checked against measurements. Levels in wide-gap oxides and nitrides are probably less sure, since they move with the share of exact exchange. The large cell moved about 95% of r²SCAN's levels and bindings by 0.09 eV or less, though it tends to move a layered host's further. Searching 61 defects again, with three times the random moves, found a lower state in HSE06 for 5 of them, by 0.2 to 0.5 eV, and at 7 of 183 stable charges.", "definitions": "The two parts are nearest neighbours of their kinds of site, and an interstitial lies beside its partner or on an atom beside it. A binding energy is the separate parts' energy less the pair's, so it's positive where they attract. At a fixed charge the parts share it in the cheapest way that their counted states allow, which may leave a hole (h⁺) or an electron (e⁻) to the crystal. At a given Fermi level each has its own stable charge, and electrons come and go at that level. A neutral defect is the lowest of its neutral state and its charged ones with their carriers given to the crystal, at the band's edge or self-trapped. Each charge has the lowest sites, shape and spin that were found for it, so a level may join states on unlike sites. Levels are thermodynamic. Stable charges, structures and unlabelled values are HSE06's. A level at or just beyond an edge is of a localised state, and may lie inside the real gap, above all where HSE06's is too narrow. Another functional's values are for the same charges, from its own valence band, and may lie outside its own gap. They're left out where no such state was obtained in it, or its lowest isn't counted. A state isn't counted if a carrier has over 30% of its weight spread on the far half of the atoms, so shallow, hydrogen-like levels are missing, and such a donor or acceptor shows as charged across the gap. Nor is one in which the host breaks down at an extreme charge, by joining its anions with more holes than the parts bring or by further atoms leaving their sites, though most that have a milder charge's shape do count, as do most pairs with v_O at +2. Such states weren't searched in full. A state's energy is its cell's less the perfect cell's, with its electrons exchanged at the valence band's top and no reservoir for its atoms. Its nearest atoms are in Å from its middle. An atom's moment is the spin in its share of the cell, which can be a neighbour's dangling bond's. A small v is a vacancy.", "notes_with_values_in_HSE06_unless_they_name_another_method": [], "band_gap_eV": {"HSE06": 6.57, "PBE0": 7.32, "r2SCAN": 5.55}, "binding_energies": {"at_fixed_charge": [{"reaction": "Mg_Al(-1) + v_O(+2) → Mg_Al–v_O(+1)", "binding_eV": {"HSE06": 1.3, "PBE0": 1.3, "r2SCAN": 1.3, "r2SCAN_in_the_large_cell": 1.28}}, {"reaction": "Mg_Al(-1) + v_O(0) → Mg_Al–v_O(-1)", "binding_eV": {"HSE06": 0.39, "PBE0": 0.39, "r2SCAN": 0.39, "r2SCAN_in_the_large_cell": 0.39}}], "by_fermi_level_in_HSE06": [{"fermi_level": "the valence band's top", "reaction": "Mg_Al(+1) + v_O(+2) + 2 e⁻ → Mg_Al–v_O(+1)", "binding_eV": {"HSE06": 0.56}}, {"fermi_level": "mid-gap", "reaction": "Mg_Al(-1) + v_O(+2) → Mg_Al–v_O(+1)", "binding_eV": {"HSE06": 1.3}}, {"fermi_level": "the conduction band's bottom", "reaction": "Mg_Al(-1) + v_O(-1) → Mg_Al–v_O(-1) + e⁻", "binding_eV": {"HSE06": 0.33}}], "between_neutral_defects_in_HSE06": {"binding_eV": {"HSE06": 3.35}, "with_their_carriers_in_the_crystal": []}}, "stable_charges_in_HSE06": [1, -1], "charge_transition_levels": [{"transition": "(+1/-1)", "above_valence_band_eV": {"HSE06": 3.76, "PBE0": 4.15, "r2SCAN": 2.88, "r2SCAN_in_the_large_cell": 2.86}, "below_conduction_band_in_HSE06_eV": 2.81}], "levels_of_metastable_charges_between": [{"transition": "(+1/0)", "above_valence_band_eV": {"HSE06": 4.0, "r2SCAN": 3.0}, "below_conduction_band_in_HSE06_eV": 2.57}, {"transition": "(0/-1)", "above_valence_band_eV": {"HSE06": 3.53, "r2SCAN": 2.76}, "below_conduction_band_in_HSE06_eV": 3.04}], "parts_alone": {"Mg_Al": {"stable_charges_in_HSE06": [1, 0, -1], "charge_transition_levels": [{"transition": "(+1/0)", "above_valence_band_eV": {"HSE06": 0.18, "PBE0": 0.56}, "below_conduction_band_in_HSE06_eV": 6.39}, {"transition": "(0/-1)", "above_valence_band_eV": {"HSE06": 0.57, "PBE0": 0.95, "r2SCAN": 0.24, "r2SCAN_in_the_large_cell": 0.21}, "below_conduction_band_in_HSE06_eV": 6.0}]}, "v_O": {"stable_charges_in_HSE06": [2, 0, -1], "charge_transition_levels": [{"transition": "(+2/0)", "above_valence_band_eV": {"HSE06": 3.3, "PBE0": 3.69, "r2SCAN": 2.42, "r2SCAN_in_the_large_cell": 2.42}, "below_conduction_band_in_HSE06_eV": 3.26}, {"transition": "(0/-1)", "above_valence_band_eV": {"HSE06": 6.51, "PBE0": 6.91, "r2SCAN": 5.64, "r2SCAN_in_the_large_cell": 5.63}, "below_conduction_band_in_HSE06_eV": 0.06}], "levels_of_metastable_charges_between": [{"transition": "(+2/+1)", "above_valence_band_eV": {"HSE06": 3.62, "PBE0": 4.01, "r2SCAN": 2.63, "r2SCAN_in_the_large_cell": 2.62}, "below_conduction_band_in_HSE06_eV": 2.94}, {"transition": "(+1/0)", "above_valence_band_eV": {"HSE06": 2.98, "PBE0": 3.38, "r2SCAN": 2.21, "r2SCAN_in_the_large_cell": 2.21}, "below_conduction_band_in_HSE06_eV": 3.58}]}}, "states": [{"method": "HSE06", "charge": 2, "stable_for_fermi_levels_eV": null, "net_spin_μB": 1, "structure": "One Al lies between the sites, with 6 O at 1.74 to 2.21 Å. One Mg lies on a 6-fold site of Al, with 5 O at 1.91 to 2.08 Å. A 4-fold site of Al is empty, 1.21 Å from the Al and 3.43 Å from the Mg. A 3-fold site of O is empty, 2.96 Å from the Al and 2.09 Å from the Mg. The two empty sites are 1.75 Å apart. Those two atoms are 4.50 Å apart. Its largest moments, in μB, are 0.80 on O.", "energy_eV": {"HSE06": -818.173}, "of_which_Kumagai_Oba_correction_eV": 0.648}, {"method": "HSE06", "charge": 1, "stable_for_fermi_levels_eV": [0.0, 3.76], "net_spin_μB": 0, "structure": "One Al lies between the sites, with 6 O at 1.74 to 2.21 Å. One Mg lies on a 6-fold site of Al, with 5 O at 1.93 to 2.09 Å. A 4-fold site of Al is empty, 1.20 Å from the Al and 3.36 Å from the Mg. A 3-fold site of O is empty, 2.94 Å from the Al and 2.06 Å from the Mg. The two empty sites are 1.75 Å apart. Those two atoms are 4.40 Å apart.", "energy_eV": {"HSE06": -818.353}, "of_which_Kumagai_Oba_correction_eV": 0.141, "nearest_atoms": ["Al 0.44 0.39 2.00", "Mg -0.03 -1.19 -2.07", "O 0.96 1.82 1.14", "O 0.97 -1.04 1.15", "O -1.30 0.39 2.25", "O 1.82 -1.04 -1.56", "O -0.46 -2.62 -0.79", "O 0.04 -2.66 -3.41", "O -1.98 -1.01 -2.60", "O 0.06 0.52 -3.27", "O 0.44 1.72 3.72", "Al -0.02 2.05 -2.19", "O 0.44 -0.94 3.74", "O 2.50 0.40 2.81", "Al 1.49 0.40 4.29"], "next_state_found": {"method": "HSE06", "higher_by_eV": {"HSE06": 0.22}, "net_spin_μB": 0, "structure": "One Al lies between the sites, with 4 O at 1.72 to 1.93 Å. One Mg lies on a 6-fold site of Al, with 5 O at 1.90 to 2.12 Å. A 4-fold site of Al is empty, 1.05 Å from the Al and 3.29 Å from the Mg. A 4-fold site of O is empty, 2.83 Å from the Al and 2.08 Å from the Mg. The two empty sites are 1.80 Å apart. Those two atoms are 4.28 Å apart."}}, {"method": "HSE06", "charge": 0, "stable_for_fermi_levels_eV": null, "net_spin_μB": 1, "structure": "One Mg lies on a 6-fold site of Al, with 5 O at 1.94 to 2.10 Å. A 3-fold site of O is empty, 1.98 Å from the Mg. Its largest moments, in μB, are 0.45 on Al, 0.12 on Al and 0.11 on Mg.", "energy_eV": {"HSE06": -814.357}, "of_which_Kumagai_Oba_correction_eV": 0}, {"method": "HSE06", "charge": -1, "stable_for_fermi_levels_eV": [3.76, 6.57], "net_spin_μB": 0, "structure": "One Mg lies on a 6-fold site of Al, with 5 O at 1.98 to 2.10 Å. A 3-fold site of O is empty, 1.88 Å from the Mg.", "energy_eV": {"HSE06": -810.826}, "of_which_Kumagai_Oba_correction_eV": 0.223, "nearest_atoms": ["Mg -0.93 0.00 -0.16", "Al 1.83 -1.30 0.45", "Al 1.83 1.30 0.44", "O -1.25 -1.56 1.03", "O -1.26 1.56 1.02", "O -2.84 0.00 -0.86", "O -0.77 -1.54 -1.57", "O -0.77 1.54 -1.57"]}, {"method": "HSE06", "charge": -2, "stable_for_fermi_levels_eV": null, "net_spin_μB": 1, "structure": "One Mg lies on a 6-fold site of Al, with 5 O at 2.02 to 2.15 Å. A 3-fold site of O is empty, 1.83 Å from the Mg. Its largest moments, in μB, are 0.29 on Al, 0.16 on Al and 0.15 on Mg.", "energy_eV": {"HSE06": -803.352}, "of_which_Kumagai_Oba_correction_eV": 0.825}], "search": {"charges_tried": [-3, -2, -1, 0, 1, 2], "r2SCAN_relaxations_in_the_small_cell": 314, "r2SCAN_relaxations_in_the_main_cell": 34, "HSE06_relaxations": 15}, "host_crystal": {"lattice": "relaxed in r²SCAN", "primitive_cell_Å": ["0.0000 2.9092 0.0000", "-1.3529 0.0000 5.4543", "5.9033 -1.4546 -0.0127"], "atoms_Å": ["Al 0.6674 0.0000 1.6106", "Al 3.8830 1.4546 3.8310", "Al 3.7904 0.0000 0.9883", "Al 0.7599 1.4546 4.4533", "O 1.0732 0.0000 3.3170", "O 3.4771 1.4546 2.1246", "O 1.9574 0.0000 0.3608", "O 2.5929 1.4546 5.0808", "O 4.8216 0.0000 4.1177", "O -0.2713 1.4546 1.3239"], "static_permittivity_in_r2SCAN_xx_yy_zz": [8.1, 8.5, 8.4], "supercells": {"small": {"atoms": 100, "nearest_image_Å": 10.2}, "main": {"atoms": 190, "nearest_image_Å": 12.9, "matrix": [[4, -1, 0], [1, -1, -2], [3, 2, 1]], "k_point": [0.188, 0.353, 0.25]}, "large": {"atoms": 380, "nearest_image_Å": 16.2}}}, "run_times": ["search of many r²SCAN relaxations, four at a time, in the small cell, 10 runs (99 to 100 atoms): 543 to 1,170 s each on 16 vCPUs (AMD EPYC).", "r²SCAN relaxation, in the main cell, 35 runs: 33 to 447 s each on 8 vCPUs (AMD EPYC, Intel Xeon).", "HSE06 band edges, in the primitive cell (10 atoms): 11 s on 32 vCPUs (AMD EPYC).", "r²SCAN band edges, in the primitive cell, 2 runs (10 atoms): 6 to 38 s each on 32 vCPUs (AMD EPYC).", "HSE06 relaxation, in the main cell, 16 runs: 5 to 14 s each on one H100.", "r²SCAN relaxation, in the large cell, 3 runs: 4 to 6 s each on one H100.", "PBE0 relaxation, in the main cell, 3 runs: 5 to 6 s each on one H100.", "PBE0 band edges, in the primitive cell (10 atoms): 12 s on 32 vCPUs (AMD EPYC)."]}